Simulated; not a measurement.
{"formula": "Ce2YRu2", "space_group": "C2/c", "property": "optical response and colour of a metal", "method": {"name": "r²SCAN", "program": "dft", "known_error": "In our tests on 21 metals, its reflectance near 633 nm missed the measured one by 4 percentage points in the median, but by 19 to 28 in copper, TiN and AuAl₂, and in an earlier test by 38 in VN."}, "notes": ["The spectrum is that of independent particles, without local fields or spin–orbit coupling. The free electrons' damping isn't calculated, but taken as 0.1 eV. The transitions between bands are smeared by 0.1 eV, and their lifetimes, which would smooth peaks and dips, are left out.", "A reflectance is a flat surface's at normal incidence, and the colour is that of its mirror reflection in daylight. They and ε are means over polarisations. The film is free-standing and has that mean ε, and the sunlight is AM1.5G. The sphere is far smaller than the wavelength, and a value for a range is a mean over photon energy.", "Correlation, which makes the electrons of a narrow f band heavier, is left out, so the real plasma energies are probably lower. r²SCAN misplaces the f levels of Ce, so the transitions from or to them are unreliable.", "The lowest plasmon is taken as the first energy at which ε₁ rises through zero with an ε₂ under 2, or under 5 if that zero is sharp. The strongest peak of energy loss can lie far higher. Over 8 eV ε₁ often grazes zero, so the plasmon can be many eV wide, and another zero could have counted. Its energy hasn't been tested against measurement.", "The remaining notes are on the crystal's structure and ground state.", "r²SCAN leaves the 4f electron of trivalent Ce at the Fermi level, which can make an insulator a metal. A partly filled 4f shell has several states in r²SCAN, and a calculation can end in one that is up to 0.1 eV per atom above the lowest."], "values": {"unscreened_plasma_energy_of_free_electrons_eV": 2.07, "least_unscreened_plasma_energy_over_polarisations_eV": 1.85, "polarisation_of_plasmon_and_onset": "in the direction in which the crystal conducts best", "lowest_plasmon_eV": 13.05, "interband_onset_eV": null, "reflectance_percent": {"450 nm": 53, "550 nm": 53, "633 nm": 52, "650 nm": 53}, "permittivity_at_633_nm": {"ε1": 6.0, "ε2": 23}, "interband_ε2": {"0.5 eV": 71, "0.75 eV": 42, "1 eV": 32, "1.25 eV": 27, "1.5 eV": 26, "2 eV": 23, "3 eV": 20, "5 eV": 9.8}, "colour_CIELAB": {"L*": 78, "a*": 0, "b*": 0, "C*": 0}, "sunlight_absorbed_by_an_opaque_piece_percent": 45, "daylight_through_a_10_nm_film_percent": 19, "width_of_hyperbolic_range_eV": 0.0, "absorption_of_a_small_sphere_in_water_um2_per_um3": {"400 to 700 nm": 11, "700 to 1350 nm": 4.6}, "mean_interband_ε2_from_800_to_2500_nm": 36}, "structure": {"cell": {"a": 9.155, "b": 7.895, "c": 6.334, "beta": 98.96}, "sites": [["Ce", "8f", 0.1657, 0.0598, 0.4477], ["Y", "4e", 0, 0.6293, 0.25], ["Ru", "8f", 0.1492, 0.2686, 0.1915]], "relaxed_in": "r²SCAN", "starting_structure": "a guess, made by putting other elements into another crystal's structure, and relaxing or resizing it with learned potentials"}, "ground_state": {"method": "r²SCAN", "program": "dft", "energy_above_hull_meV_per_atom": 12, "magnetic_order": "none"}, "notes_on_the_results": {"notes": ["The free electrons' plasma energy is 2.07 eV (2.3 nearly perpendicular to the ab plane, 2.0 at 4° from a and 1.8 along b). The plasmon is given for light polarised in the direction in which the crystal conducts best. That polarisation's ε₁ first rises through zero at 0.90 eV, but with an ε₂ of 37 that is too damped to count as a plasmon. The lowest zero that is sharp, or has little loss, is the plasmon at 13.05 eV.", "For light polarised in the direction in which the crystal conducts best, the ε₂ of the transitions between bands is already over 1 at 0.3 eV, the lowest energy that is looked at, so no onset is given. A clear window, in which it stays under 1 just above the plasmon, is looked for only where the plasmon lies under 5 eV.", "At 633 nm, depending on the polarisation, the reflectance runs from 49 to 55%, a contrast of 6 points.", "The absorption of a small sphere of it in water has no strong, clear peak between 0.5 and 5 eV, but rises to 55 μm² per μm³ by 5 eV. The sphere's plasmon needs ε₁ near −3.5 and a small ε₂.", "From 2.89 eV to 3.60 eV, ε₁ is negative for one polarisation and positive for another, and that is the widest of several such stretches. But to count as hyperbolic it has to be larger in size than ε₂ in both, and no such range is 0.05 eV wide. Within that stretch it comes nearest at 3.20 eV, where ε is −2.2 + 21i nearly perpendicular to the ab plane and 1.9 + 19i along b."]}, "run_times": {"this_property": ["r²SCAN single point with independent-particle optics (10 atoms, 288 k-points, 210 bands, k·p interpolation between the k-points): 2.1 min on 16 vCPUs (Intel Xeon)."]}}